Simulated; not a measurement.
{"formula": "HfS2Cl2", "space_group": "C2/m", "property": "spin–orbit splittings at the band edges", "method": {"name": "r²SCAN with spin–orbit coupling", "program": "dft", "known_error": "In our tests on 11 semiconductors with no atom heavier than tellurium, r²SCAN's split-off energies were typically 5% under the measured ones (in Carrier and Wei, arXiv:cond-mat/0403409), while its gaps are usually too narrow, and its spin splittings have had only one test against measurement (Sakano et al., arXiv:1205.3005)."}, "notes": ["The bands, and so the gap, were made self-consistent with spin–orbit coupling, with no atom moved.", "The crystal has an inversion, which with time reversal keeps every level twofold, so no band's spins are split.", "Coordinates of k are in the reciprocal axes of the conventional cell.", "The remaining notes are on the crystal's structure and ground state.", "The gap in r²SCAN+rVV10 is typically 20 to 30% too narrow, by our tests."], "structure": {"cell": {"a": 6.326, "b": 11.797, "c": 6.592, "beta": 111.3}, "sites": [["Hf", "4g", 0, 0.1431, 0], ["S", "4i", 0.1431, 0, 0.3237], ["S", "4i", 0.3308, 0, 0.1235], ["Cl", "8j", 0.2265, 0.213, 0.76]], "relaxed_in": "r²SCAN+rVV10", "starting_structure": "a calculated one from the Open Quantum Materials Database"}, "values": {"r²SCAN_gap_without_the_coupling_eV": 1.88, "r²SCAN_gap_with_the_coupling_eV": 1.87, "valence_top_at": "near k = (0.36, 0.11, −0.39)", "conduction_bottom_at": "near k = (0.54, 0.04, −0.58)", "valence_spin_splitting_meV": 0, "valence_spin_splitting_coefficient_α_eV_Å": 0, "conduction_spin_splitting_meV": 0, "conduction_spin_splitting_coefficient_α_eV_Å": 0}, "ground_state": {"method": "r²SCAN+rVV10", "program": "dft", "energy_above_hull_meV_per_atom": 12, "magnetic_order": "none"}, "notes_on_the_results": {"notes": ["Without the coupling, neither edge is a threefold level that lies clear of the other bands, so no split-off energy is given."]}, "run_times": {"this_property": ["r²SCAN single point, 2 runs (10 atoms): 14 s (40 k-points) and 19 s (192 k-points) on 4 vCPUs (Intel Xeon).", "r²SCAN single point with band energies (10 atoms, 40 k-points, bands at 99 k-points): 7 s on 16 vCPUs (AMD EPYC).", "r²SCAN single point with band energies (10 atoms, 40 k-points, bands at 23 k-points): 17 s on 4 vCPUs (Intel Xeon).", "r²SCAN+SOC single point with band energies (10 atoms, 40 k-points, with a search for the band edges over many further k-points): 10 s on 16 vCPUs (AMD EPYC).", "Together these used 7.9 vCPU-minutes."]}}